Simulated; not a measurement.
{"formula": "BaGe7P12", "space_group": "R-3", "property": "surface energy and band edges", "of": {"face": "(1 0 -1 1)", "terminations": ["Ba, with Ge at 0.54 Å beneath it as cut", "Ge, with P at 0.43 Å beneath it as cut"]}, "method": {"name": "r²SCAN on a slab, with HSE06 for the band edges that are marked so", "program": "dft", "known_error": "In our tests on ten faces, ionisation energies were on average 0.4 eV off in HSE06 and 0.8 in r²SCAN, and up to 1.1 and 1.7 too low (MgO), and seven faces' affinities 0.3 and 0.4 eV off on average, and up to 0.9 and 1.2; the surface energy is untested."}, "notes": ["The cut breaks 9.8 Ba–P (3.54 to 3.74 Å), 3.3 Ge–P (2.33 Å) and 1.6 Ge–Ge (2.45 Å) bonds per nm², for the two new faces together.", "The slab's two sides differ, so its energy and stress are their means, and any pair of numbers is in the order of the terminations.", "The slab is bare and stoichiometric. A learned potential (PET-OMat) chose its cut and starting positions, from which r²SCAN relaxed it, with its middle held. A reconstruction may have been missed.", "The remaining notes are on the crystal's structure and ground state.", "The gap in r²SCAN is typically 20 to 30% too narrow, by our tests."], "caution": "Some of these results are doubtful; see the notes after them.", "values": {"mean_surface_energy_J_per_m2": 0.58, "ionisation_energy_eV": [3.52, 5.29], "electron_affinity_eV": [2.24, 4.01], "ionisation_energy_hse06_eV": [3.7, 5.47], "electron_affinity_hse06_eV": [2.08, 3.85], "mean_tensile_surface_stress_averaged_over_directions_N_per_m": 0.3, "outer_atoms_move_out_from_slab_middle_A": [{"Ba": -0.67}, {"Ge": -0.96}]}, "structure": {"cell": {"a": 12.728, "c": 9.342}, "sites": [["Ba", "3a", 0, 0, 0], ["Ge", "3b", 0, 0, 0.5], ["Ge", "18f", 0.0296, 0.4284, 0.0461], ["P", "18f", 0.0047, 0.5701, 0.7062], ["P", "18f", 0.067, 0.8945, 0.6815]], "relaxed_in": "r²SCAN", "starting_structure": "a calculated one from the Open Quantum Materials Database", "slab": {"atoms": 60, "thickness_A": 21.4, "surface_cell": {"a": 7.98, "b": 7.98, "gamma": 105.8}}}, "ground_state": {"method": "r²SCAN", "program": "dft", "energy_above_hull_meV_per_atom": 0, "magnetic_order": "none"}, "notes_on_the_results": {"notes": ["Relaxing forms new Ge–P bonds of 2.38 Å in place of severed ones.", "It moves Ge atoms by up to 1.2 Å, so the values are of a face that has rearranged, and may no longer end as it was cut.", "Another cut of this face gives 0.68 J/m²."]}, "run_times": {"this_property": ["The learned potential PET-OMat, first guess at the structure, which DFT may not use (20 atoms): 8 s on 4 vCPUs (AMD EPYC).", "The learned potential PET-OMat, screening and relaxations of candidate slabs, 3 runs (at most 128 atoms): from 1.7 min (1 face) to 9.1 min (13 faces) on 16 vCPUs, summing to 13 min.", "r²SCAN single point, 26 runs: from 7 s (40 atoms, 4 k-points, cell with vacuum) to 9.2 min (120 atoms, 28 k-points, cell with vacuum) on 16 vCPUs, summing to 51 min.", "r²SCAN single point, 2 runs (20 atoms): 7 s (54 k-points) and 10 s (36 k-points) on 4 vCPUs (AMD EPYC).", "r²SCAN single point, 2 runs (20 atoms): 18 s (36 k-points) and 18 s (72 k-points) on 4 vCPUs (AMD EPYC).", "r²SCAN single point, 3 runs: from 22 s (40 atoms, 9 k-points, cell with vacuum) to 2.4 min (80 atoms, 28 k-points, cell with vacuum) on 16 vCPUs (AMD EPYC), summing to 3.8 min.", "r²SCAN single point (40 atoms, 280 k-points): 6 s on one H100 GPU.", "r²SCAN relaxation in a fixed cell, 3 runs (cell with vacuum): from 29 s (40 atoms, 9 k-points, 7 steps) to 1.9 min (80 atoms, 15 k-points, 5 steps) on 16 vCPUs (AMD EPYC), summing to 3.2 min.", "r²SCAN relaxation in a fixed cell, 12 runs (cell with vacuum): from 53 s (60 atoms, 9 k-points, 8 steps) to 13 min (200 atoms, 8 k-points, 8 steps) on 16 vCPUs, summing to 40 min.", "r²SCAN single point with band energies, 5 runs (cell with vacuum): from 85 s (60 atoms, 12 k-points, bands at 17 k-points) to 17 min (200 atoms, 18 k-points, bands at 10 k-points) on 16 vCPUs (Intel Xeon), summing to 30 min.", "r²SCAN single point with band energies, 2 runs (20 atoms, bands at 1 k-point): 5 s (3×3×3 k-mesh) and 8 s (54 k-points) on 4 vCPUs (AMD EPYC).", "HSE06 single point with band energies (20 atoms, 54 k-points, bands at 3 k-points): 1.7 min on 16 vCPUs (Intel Xeon).", "HSE06 single point, 5 runs (cell with vacuum): from 58 s (40 atoms, 4 k-points) to 18 min (60 atoms, 9 k-points) on 16 vCPUs (Intel Xeon), summing to 44 min.", "HSE06 single point (120 atoms, 6 k-points, cell with vacuum): 14 min on 32 vCPUs (Intel Xeon).", "Together these used 57 vCPU-hours and 6 s of an H100.", "These runs were for 6 cuts of its faces together."]}}